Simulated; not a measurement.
{"formula": "GeO", "space_group": "Pbcm", "property": "band gap under pressure", "method": {"name": "r²SCAN+rVV10, from cells of slightly less and more volume with the shape and atoms relaxed, at 0 K", "program": "dft", "known_error": "In our tests of r²SCAN on nine mostly stiff crystals without moments, the gap's dE/d ln V was on average 1.0 eV from the measured one and its dE/dP 7 meV per GPa, though a soft crystal's error per GPa can be many times that."}, "notes": ["Its molecules, chains or layers are only weakly bound to one another, so the modulus, and any slope per GPa, is rough.", "The remaining notes are on the crystal's structure and ground state.", "The gap in r²SCAN+rVV10 is typically 20 to 30% too narrow, by our tests."], "caution": "Some of these results are doubtful; see the notes after them.", "structure": {"cell": {"a": 5.424, "b": 5.008, "c": 4.371}, "sites": [["Ge", "4d", 0.2164, 0.0269, 0.25], ["O", "4d", 0.1161, 0.3957, 0.25]], "relaxed_in": "r²SCAN+rVV10", "starting_structure": "a guess, made by putting other elements into another crystal's structure, and relaxing or resizing it with learned potentials"}, "values": {"gap_slope_with_pressure_meV_per_GPa": -49.0, "gap_slope_with_log_volume_eV": 1.27, "least_direct_gap_slope_with_log_volume_eV": 0.8, "hydrostatic_bulk_modulus_GPa": 25.9}, "ground_state": {"method": "r²SCAN+rVV10", "program": "dft", "energy_above_hull_meV_per_atom": 278, "band_gap_eV": 2.5, "magnetic_order": "none"}, "notes_on_the_results": {"notes": ["With 2% less and more volume (steps of 0.02 in ln V), and the shape and atoms relaxed, the pressure changes by +0.57 and −0.47 GPa, which is a bulk modulus of 25.9 GPa. Each 1% of volume changes a by 0.60%, b by 0.21% and c by 0.19%.", "The r²SCAN+rVV10 gap changes by −23 meV when squeezed and by +28 meV when stretched, so dE/d ln V is 1.27 eV and dE/dP is −49.0 meV per GPa.", "The least direct gap changes by −13 meV when squeezed and by +19 meV when stretched, so its dE/d ln V is 0.80 eV and its dE/dP is −30.8 meV per GPa.", "A small strain leads to a lower energy, so the structure may be unstable, and these results are for it with its symmetry kept.", "A slope of under 1 eV in the volume is within the method's error, so even its sign is unsure.", "The remaining notes are on the crystal's structure and ground state.", "Another structure of this formula, one built by analogy with a form of PbO, in space group Pca2_1, lies 108 meV per atom below the crystal."]}, "run_times": {"this_property": ["r²SCAN+rVV10 relaxation in a fixed cell, 6 runs (8 atoms, 300 k-points): from 5 s (1 step) to 10 s (5 steps) on 16 vCPUs (AMD EPYC), summing to 43 s.", "r²SCAN+rVV10 single point with band energies, 3 runs (8 atoms): from 9 s to 10 s (both of those: 72 k-points, bands at 59 k-points) on 4 vCPUs (AMD EPYC), summing to 29 s.", "Together these used 13 vCPU-minutes."]}}